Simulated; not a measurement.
{"formula": "SrAl2SiS6", "space_group": "C2/c", "property": "band gap under pressure", "method": {"name": "r²SCAN+rVV10, from cells of slightly less and more volume with the shape and atoms relaxed, at 0 K", "program": "dft", "known_error": "In our tests of r²SCAN on nine mostly stiff crystals without moments, the gap's dE/d ln V was on average 1.0 eV from the measured one and its dE/dP 7 meV per GPa, though a soft crystal's error per GPa can be many times that."}, "notes": ["The remaining notes are on the crystal's structure and ground state.", "The gap in r²SCAN+rVV10 is typically 20 to 30% too narrow, by our tests."], "values": {"gap_slope_with_pressure_meV_per_GPa": -41.8, "gap_slope_with_log_volume_eV": 1.25, "least_direct_gap_slope_with_log_volume_eV": 1.25, "hydrostatic_bulk_modulus_GPa": 29.9}, "structure": {"cell": {"a": 12.425, "b": 13.017, "c": 6.716, "beta": 115.27}, "sites": [["Sr", "4e", 0, 0.1463, 0.25], ["Al", "8f", 0.2349, 0.0854, 0.8668], ["Si", "4e", 0, 0.6962, 0.25], ["S", "8f", 0.0745, 0.3837, 0.0545], ["S", "8f", 0.1397, 0.2312, 0.6952], ["S", "8f", 0.1589, 0.0333, 0.0946]], "relaxed_in": "r²SCAN+rVV10", "starting_structure": "a calculated one from the Alexandria database"}, "ground_state": {"method": "r²SCAN+rVV10", "program": "dft", "energy_above_hull_meV_per_atom": 81, "band_gap_eV": 3.28, "magnetic_order": "none"}, "notes_on_the_results": {"notes": ["With 2% less and more volume (steps of 0.02 in ln V), and the shape and atoms relaxed, the pressure changes by +0.63 and −0.57 GPa, which is a bulk modulus of 29.9 GPa. Each 1% of volume changes a by 0.29%, b by 0.55% and c by 0.29%, and the angles too.", "The r²SCAN+rVV10 gap changes by −29 meV when squeezed and by +21 meV when stretched, so dE/d ln V is 1.25 eV and dE/dP is −41.8 meV per GPa.", "The gap stays direct, so the least direct gap has nearly the same slope."]}, "run_times": {"this_property": ["r²SCAN+rVV10 relaxation in a fixed cell, 9 runs (20 atoms, 90 k-points): from 18 s (4 steps) to 54 s (5 steps) on 16 vCPUs, summing to 4.5 min.", "r²SCAN+rVV10 single point with band energies, 3 runs (20 atoms, bands at 51 k-points): from 9 s (24 k-points) to 11 s (18 k-points) on 16 vCPUs (AMD EPYC), summing to 30 s.", "Together these used 79 vCPU-minutes."]}}